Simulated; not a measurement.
{"formula": "RaSrCu3AmO7", "space_group": "Pmm2", "property": "band gap", "method": {"name": "HSE06, without phonons or spin–orbit coupling", "program": "dft", "known_error": "In our tests HSE06 left no gap in two magnets that are measured to have one of about 1 eV or more."}, "notes": ["The calculation keeps the crystal's symmetry, so it could miss a gap that needs orbitals or charges to order, or atoms to pair.", "The remaining notes are on the crystal's structure and ground state.", "Nearly all the compounds of Am and Ra from which the hull is built are copies of like elements' compounds, so a missing competing phase is likelier than usual.", "r²SCAN binds monovalent Cu in oxides too weakly against divalent Cu and the metal, by about 0.1 eV for each Cu atom in our test against measurement. So it makes Cu₂O unstable against CuO and Cu, though the real one is stable.", "A partly filled 5f shell has several states in r²SCAN, and a calculation can end in one that is up to 0.1 eV per atom above the lowest, with another gap and another ranking of the magnetic orders. In our tests against measurement, r²SCAN bound trivalent americium too weakly, by about 0.8 eV for each Am atom, and tetravalent by 0.4. So it can make americium divalent where it really isn't.", "The ground state's moments on americium are the spins alone, without the orbital moments that spin–orbit coupling brings. In trivalent americium, the usual kind, the orbital moment cancels the spin, so americium may really have no moment.", "r²SCAN puts the filled 5f levels of americium too high and the empty ones too low, which can close a gap.", "Without a U, r²SCAN can turn an insulating oxide or halide with moments into a metal.", "r²SCAN can give a metal moments that are too large, or that the real one lacks, and can choose the wrong order."], "values": {"band_gap_eV": 0.0}, "structure": {"cell": {"a": 3.802, "b": 3.913, "c": 11.693}, "sites": [["Ra", "1a", 0, 0, 0], ["Sr", "1a", 0, 0, 0.3547], ["Cu", "1d", 0.5, 0.5, 0.1857], ["Cu", "1d", 0.5, 0.5, 0.5221], ["Cu", "1d", 0.5, 0.5, 0.8137], ["Am", "1a", 0, 0, 0.6688], ["O", "1b", 0, 0.5, 0.5459], ["O", "1b", 0, 0.5, 0.7923], ["O", "1c", 0.5, 0, 0.1934], ["O", "1c", 0.5, 0, 0.5448], ["O", "1c", 0.5, 0, 0.7923], ["O", "1d", 0.5, 0.5, 0.0269], ["O", "1d", 0.5, 0.5, 0.3434]], "relaxed_in": "r²SCAN", "starting_structure": "a guess, made by putting other elements into another crystal's structure, with its cell estimated from like compounds, by learned potentials and a fit to DFT's volumes"}, "ground_state": {"method": "r²SCAN", "program": "dft", "energy_above_hull_meV_per_atom": 65, "band_gap_eV": 0.0, "band_gap_with_spin_orbit_eV": 0.0, "magnetic_order": "antiferromagnetic"}, "notes_on_the_results": {"notes": ["The remaining notes are on the crystal's structure and ground state.", "One compound that might be among its lowest competing phases, Ra₈Sr₂Cu₁₅Am₅O₃₅ (structure by analogy, space group Pmm2, with 65 atoms in its primitive cell), went uncalculated, so the energy above the hull may be too low."]}, "run_times": {"this_property": ["HSE06 single point with band energies, 2 runs (26 atoms, 9 k-points, bands at 10 k-points, spin-polarised): 14 to 18 min each on 32 vCPUs (Intel Xeon).", "PBEsol+U single point, 3 runs (26 atoms, 9 k-points, spin-polarised): 71 s to 2.6 min each on 4 vCPUs (Intel Xeon), summing to 6.3 min.", "PBEsol+U search for the lowest filling of the orbitals (26 atoms, 9 k-points, spin-polarised, light settings): 5.5 min on 4 vCPUs (Intel Xeon).", "Together these used 18 vCPU-hours."]}}